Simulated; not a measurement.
{"series": "Core levels after adsorption of TaCl5 on hydroxylated amorphous oxides", "what_changes": "the oxide", "about": "These values are gathered from the members' own records, and the series may have further members that aren't given here. A pair of members is compared in the methods that have both. The methods disagree on it if two put it in opposite orders, each by more than any stated margin, and it's otherwise too close to tell if one is within that margin. Signs are counted likewise. A percentage is null where the mean size is within the margin. Agreement between methods doesn't show that they're right.", "quantities": [{"quantity": "Ta 4f7/2 binding energy from the clean face's vacuum level, in eV", "methods_and_checks": ["Plane-wave PAW DFT in VASP 6.6.1, as the difference of total energies with and without a core hole, corrected on a surface for the hole's periodic images. Each functional takes the same structure, which r²SCAN+rVV10 in our DFT code relaxed, mostly from a learned potential's proposal. Each element's binding energies are tied to one measured line, so the functionals' agreement on their size shows little, and it's their changes between members that test them. The runs have a frozen core, and on our test molecules r²SCAN's 2p shifts of Al, Si, P and S were on average 6 to 7% larger than all-electron PySCF's, by up to 0.6 eV, and some metals' were off by as large a share or more. A small shift whose initial- and final-state parts nearly cancel can be off by a larger one. A member with unlike atoms of an element gives the sort that its note names. Unless the quantity names an element, that atom can be of another element from one member to the next, as the one that binds comes first. Outside metals each face has its own zero, its vacuum level, so a change of binding energy between faces includes that of their potentials, and spectra wouldn't show it as it stands. Members can differ in their site and coverage, and their own records have the known errors."], "members": [{"member": "amorphous Al₂O₃ with 7.2 OH per nm²", "note": "4f7/2 of Ta in TaCl5, bonded to 5 Cl, and to O of the surface; its sort is unchecked against measurements", "r²SCAN": 31.25, "HSE06": 31.26, "PBEsol": 30.61}, {"member": "amorphous SiO₂ with 4.1 OH per nm²", "note": "4f7/2 of Ta in TaCl5, bonded to 5 Cl, and to O of the surface; its sort is unchecked against measurements", "r²SCAN": 32.87, "HSE06": 32.91, "PBEsol": 32.21}, {"member": "amorphous InGaZnO₄ with 6.9 OH per nm²", "note": "4f7/2 of Ta in TaCl5, bonded to 5 Cl, and to O of the surface; its own record has a doubt; its sort is unchecked against measurements. Its energy was slow to settle, probably as electrons drifted into a level that the hole pulls down, so every functional's value may include some or all of that transfer.", "r²SCAN": 31.36, "HSE06": 31.44, "PBEsol": 30.73}, {"member": "amorphous HfO₂ with 6.7 OH per nm²", "note": "4f7/2 of Ta in TaCl5, bonded to 5 Cl, and to O of the surface; its sort is unchecked against measurements", "r²SCAN": 31.18, "HSE06": 31.25, "PBEsol": 30.55}], "agreement": {"margin": 0.1, "all methods": {"on_each_member's_sign": {"agree": 4, "disagree": 0}, "on_each_pair's_order": {"agree": 5, "disagree": 0, "too_close_to_tell": 1}}, "HSE06 against r²SCAN": {"on_each_member's_sign": {"agree": 4, "disagree": 0}, "on_each_pair's_order": {"agree": 5, "disagree": 0, "too_close_to_tell": 1}, "mean_difference": 0.05, "mean_absolute_difference_as_percent_of_the_mean_size": 0.2, "mean_absolute_difference_in_changes_between_members_as_percent_of_their_mean_size": 4.6}, "PBEsol against r²SCAN": {"on_each_member's_sign": {"agree": 4, "disagree": 0}, "on_each_pair's_order": {"agree": 5, "disagree": 0, "too_close_to_tell": 1}, "mean_difference": -0.64, "mean_absolute_difference_as_percent_of_the_mean_size": 2.0, "mean_absolute_difference_in_changes_between_members_as_percent_of_their_mean_size": 1.9}}}, {"quantity": "shift from free TaCl5's Ta bonded to 5 Cl, in eV", "methods_and_checks": ["Plane-wave PAW DFT in VASP 6.6.1, as the difference of total energies with and without a core hole, corrected on a surface for the hole's periodic images. Each functional takes the same structure, which r²SCAN+rVV10 in our DFT code relaxed, mostly from a learned potential's proposal. Each element's binding energies are tied to one measured line, so the functionals' agreement on their size shows little, and it's their changes between members that test them. The runs have a frozen core, and on our test molecules r²SCAN's 2p shifts of Al, Si, P and S were on average 6 to 7% larger than all-electron PySCF's, by up to 0.6 eV, and some metals' were off by as large a share or more. A small shift whose initial- and final-state parts nearly cancel can be off by a larger one. A member with unlike atoms of an element gives the sort that its note names. Unless the quantity names an element, that atom can be of another element from one member to the next, as the one that binds comes first. Outside metals each face has its own zero, its vacuum level, so a change of binding energy between faces includes that of their potentials, and spectra wouldn't show it as it stands. Members can differ in their site and coverage, and their own records have the known errors."], "members": [{"member": "amorphous Al₂O₃ with 7.2 OH per nm²", "note": "4f7/2 of Ta in TaCl5, bonded to 5 Cl, and to O of the surface; counted from free TaCl5's Ta bonded to 5 Cl; its sort is unchecked against measurements", "r²SCAN": -2.6, "HSE06": -2.59, "PBEsol": -2.64}, {"member": "amorphous SiO₂ with 4.1 OH per nm²", "note": "4f7/2 of Ta in TaCl5, bonded to 5 Cl, and to O of the surface; counted from free TaCl5's Ta bonded to 5 Cl; its sort is unchecked against measurements", "r²SCAN": -0.98, "HSE06": -0.93, "PBEsol": -1.04}, {"member": "amorphous InGaZnO₄ with 6.9 OH per nm²", "note": "4f7/2 of Ta in TaCl5, bonded to 5 Cl, and to O of the surface; counted from free TaCl5's Ta bonded to 5 Cl; its own record has a doubt; its sort is unchecked against measurements. Its energy was slow to settle, probably as electrons drifted into a level that the hole pulls down, so every functional's value may include some or all of that transfer.", "r²SCAN": -2.49, "HSE06": -2.41, "PBEsol": -2.52}, {"member": "amorphous HfO₂ with 6.7 OH per nm²", "note": "4f7/2 of Ta in TaCl5, bonded to 5 Cl, and to O of the surface; counted from free TaCl5's Ta bonded to 5 Cl; its sort is unchecked against measurements", "r²SCAN": -2.67, "HSE06": -2.59, "PBEsol": -2.7}], "agreement": {"margin": 0.1, "all methods": {"on_each_member's_sign": {"agree": 4, "disagree": 0}, "on_each_pair's_order": {"agree": 5, "disagree": 0, "too_close_to_tell": 1}}, "HSE06 against r²SCAN": {"on_each_member's_sign": {"agree": 4, "disagree": 0}, "on_each_pair's_order": {"agree": 5, "disagree": 0, "too_close_to_tell": 1}, "mean_difference": 0.055, "mean_absolute_difference_as_percent_of_the_mean_size": 2.5, "mean_absolute_difference_in_changes_between_members_as_percent_of_their_mean_size": 4.6}, "PBEsol against r²SCAN": {"on_each_member's_sign": {"agree": 4, "disagree": 0}, "on_each_pair's_order": {"agree": 5, "disagree": 0, "too_close_to_tell": 1}, "mean_difference": -0.04, "mean_absolute_difference_as_percent_of_the_mean_size": 1.8, "mean_absolute_difference_in_changes_between_members_as_percent_of_their_mean_size": 1.9}}}, {"quantity": "Cl 2p3/2 binding energy from the clean face's vacuum level, in eV", "methods_and_checks": ["Plane-wave PAW DFT in VASP 6.6.1, as the difference of total energies with and without a core hole, corrected on a surface for the hole's periodic images. Each functional takes the same structure, which r²SCAN+rVV10 in our DFT code relaxed, mostly from a learned potential's proposal. Each element's binding energies are tied to one measured line, so the functionals' agreement on their size shows little, and it's their changes between members that test them. The runs have a frozen core, and on our test molecules r²SCAN's 2p shifts of Al, Si, P and S were on average 6 to 7% larger than all-electron PySCF's, by up to 0.6 eV, and some metals' were off by as large a share or more. A small shift whose initial- and final-state parts nearly cancel can be off by a larger one. A member with unlike atoms of an element gives the sort that its note names. Unless the quantity names an element, that atom can be of another element from one member to the next, as the one that binds comes first. Outside metals each face has its own zero, its vacuum level, so a change of binding energy between faces includes that of their potentials, and spectra wouldn't show it as it stands. Members can differ in their site and coverage, and their own records have the known errors."], "members": [{"member": "amorphous Al₂O₃ with 7.2 OH per nm²", "note": "2p3/2 of Cl in TaCl5, bonded to Ta; the mean of 1 at 202.73 and 4 at 203.28 in r²SCAN; its sort is unchecked against measurements", "r²SCAN": 203.17, "HSE06": 203.17, "PBEsol": 203.16}, {"member": "amorphous SiO₂ with 4.1 OH per nm²", "note": "2p3/2 of Cl in TaCl5, bonded to Ta; the mean of 4 at 204.52 and 1 at 205.06 in r²SCAN; its sort is unchecked against measurements", "r²SCAN": 204.63, "HSE06": 204.66, "PBEsol": 204.6}, {"member": "amorphous InGaZnO₄ with 6.9 OH per nm²", "note": "2p3/2 of Cl in TaCl5, bonded to Ta, and to Zn of the surface; its sort is unchecked against measurements", "r²SCAN": 203.71, "HSE06": 203.75, "PBEsol": 203.68}, {"member": "amorphous HfO₂ with 6.7 OH per nm²", "note": "2p3/2 of Cl in TaCl5, bonded to Ta, and to Hf of the surface; its sort is unchecked against measurements", "r²SCAN": 203.32, "HSE06": 203.38, "PBEsol": 203.31}], "agreement": {"margin": 0.1, "all methods": {"on_each_member's_sign": {"agree": 4, "disagree": 0}, "on_each_pair's_order": {"agree": 6, "disagree": 0}}, "HSE06 against r²SCAN": {"on_each_member's_sign": {"agree": 4, "disagree": 0}, "on_each_pair's_order": {"agree": 6, "disagree": 0}, "mean_difference": 0.0325, "mean_absolute_difference_as_percent_of_the_mean_size": 0.0, "mean_absolute_difference_in_changes_between_members_as_percent_of_their_mean_size": 4.0}, "PBEsol against r²SCAN": {"on_each_member's_sign": {"agree": 4, "disagree": 0}, "on_each_pair's_order": {"agree": 6, "disagree": 0}, "mean_difference": -0.02, "mean_absolute_difference_as_percent_of_the_mean_size": 0.0, "mean_absolute_difference_in_changes_between_members_as_percent_of_their_mean_size": 1.7}}}, {"quantity": "shift from free TaCl5's Cl bonded to Ta, in eV", "methods_and_checks": ["Plane-wave PAW DFT in VASP 6.6.1, as the difference of total energies with and without a core hole, corrected on a surface for the hole's periodic images. Each functional takes the same structure, which r²SCAN+rVV10 in our DFT code relaxed, mostly from a learned potential's proposal. Each element's binding energies are tied to one measured line, so the functionals' agreement on their size shows little, and it's their changes between members that test them. The runs have a frozen core, and on our test molecules r²SCAN's 2p shifts of Al, Si, P and S were on average 6 to 7% larger than all-electron PySCF's, by up to 0.6 eV, and some metals' were off by as large a share or more. A small shift whose initial- and final-state parts nearly cancel can be off by a larger one. A member with unlike atoms of an element gives the sort that its note names. Unless the quantity names an element, that atom can be of another element from one member to the next, as the one that binds comes first. Outside metals each face has its own zero, its vacuum level, so a change of binding energy between faces includes that of their potentials, and spectra wouldn't show it as it stands. Members can differ in their site and coverage, and their own records have the known errors."], "members": [{"member": "amorphous Al₂O₃ with 7.2 OH per nm²", "note": "2p3/2 of Cl in TaCl5, bonded to Ta; the mean of 1 at -3.24 and 4 at -2.69 in r²SCAN; counted from free TaCl5's Cl bonded to Ta (the mean of 5 such atoms, at 205.97 eV in r²SCAN, which lie from 205.54 to 206.26); its sort is unchecked against measurements", "r²SCAN": -2.8, "HSE06": -2.83, "PBEsol": -2.8}, {"member": "amorphous SiO₂ with 4.1 OH per nm²", "note": "2p3/2 of Cl in TaCl5, bonded to Ta; the mean of 4 at -1.45 and 1 at -0.91 in r²SCAN; counted from free TaCl5's Cl bonded to Ta (the mean of 5 such atoms, at 205.97 eV in r²SCAN, which lie from 205.54 to 206.26); its sort is unchecked against measurements", "r²SCAN": -1.34, "HSE06": -1.34, "PBEsol": -1.37}, {"member": "amorphous InGaZnO₄ with 6.9 OH per nm²", "note": "2p3/2 of Cl in TaCl5, bonded to Ta, and to Zn of the surface; counted from free TaCl5's Cl bonded to Ta (the mean of 5 such atoms, at 205.97 eV in r²SCAN, which lie from 205.54 to 206.26); its sort is unchecked against measurements", "r²SCAN": -2.26, "HSE06": -2.25, "PBEsol": -2.28}, {"member": "amorphous HfO₂ with 6.7 OH per nm²", "note": "2p3/2 of Cl in TaCl5, bonded to Ta, and to Hf of the surface; counted from free TaCl5's Cl bonded to Ta (the mean of 5 such atoms, at 205.97 eV in r²SCAN, which lie from 205.54 to 206.26); its sort is unchecked against measurements", "r²SCAN": -2.65, "HSE06": -2.62, "PBEsol": -2.65}], "agreement": {"margin": 0.1, "all methods": {"on_each_member's_sign": {"agree": 4, "disagree": 0}, "on_each_pair's_order": {"agree": 6, "disagree": 0}}, "HSE06 against r²SCAN": {"on_each_member's_sign": {"agree": 4, "disagree": 0}, "on_each_pair's_order": {"agree": 6, "disagree": 0}, "mean_difference": 0.0025, "mean_absolute_difference_as_percent_of_the_mean_size": 0.8, "mean_absolute_difference_in_changes_between_members_as_percent_of_their_mean_size": 4.0}, "PBEsol against r²SCAN": {"on_each_member's_sign": {"agree": 4, "disagree": 0}, "on_each_pair's_order": {"agree": 6, "disagree": 0}, "mean_difference": -0.0125, "mean_absolute_difference_as_percent_of_the_mean_size": 0.6, "mean_absolute_difference_in_changes_between_members_as_percent_of_their_mean_size": 2.3}}}, {"quantity": "shift from the substrate's own line, of a surface atom that the species has changed, in eV", "methods_and_checks": ["Plane-wave PAW DFT in VASP 6.6.1, as the difference of total energies with and without a core hole, corrected on a surface for the hole's periodic images. Each functional takes the same structure, which r²SCAN+rVV10 in our DFT code relaxed, mostly from a learned potential's proposal. Each element's binding energies are tied to one measured line, so the functionals' agreement on their size shows little, and it's their changes between members that test them. The runs have a frozen core, and on our test molecules r²SCAN's 2p shifts of Al, Si, P and S were on average 6 to 7% larger than all-electron PySCF's, by up to 0.6 eV, and some metals' were off by as large a share or more. A small shift whose initial- and final-state parts nearly cancel can be off by a larger one. A member with unlike atoms of an element gives the sort that its note names. Unless the quantity names an element, that atom can be of another element from one member to the next, as the one that binds comes first. Outside metals each face has its own zero, its vacuum level, so a change of binding energy between faces includes that of their potentials, and spectra wouldn't show it as it stands. Members can differ in their site and coverage, and their own records have the known errors."], "members": [{"member": "amorphous Al₂O₃ with 7.2 OH per nm²", "note": "1s of surface O bonded to Al, and to Ta of the species; its sort is unchecked against measurements", "r²SCAN": -0.73, "HSE06": -0.72, "PBEsol": -0.69}, {"member": "amorphous SiO₂ with 4.1 OH per nm²", "note": "1s of surface O bonded to H and Si, and to Ta of the species; its sort is unchecked against measurements", "r²SCAN": 0.49, "HSE06": 0.55, "PBEsol": 0.46}, {"member": "amorphous InGaZnO₄ with 6.9 OH per nm²", "note": "3d5/2 of surface In bonded to 5 O, and to Cl of the species; its sort is unchecked against measurements", "r²SCAN": 0.46, "HSE06": 0.47, "PBEsol": 0.45}, {"member": "amorphous HfO₂ with 6.7 OH per nm²", "note": "4f7/2 of surface Hf bonded to 6 O, and to Cl of the species; its sort is unchecked against measurements", "r²SCAN": 0.75, "HSE06": 0.81, "PBEsol": 0.66}], "agreement": {"margin": 0.1, "all methods": {"on_each_member's_sign": {"agree": 4, "disagree": 0}, "on_each_pair's_order": {"agree": 5, "disagree": 0, "too_close_to_tell": 1}}, "HSE06 against r²SCAN": {"on_each_member's_sign": {"agree": 4, "disagree": 0}, "on_each_pair's_order": {"agree": 5, "disagree": 0, "too_close_to_tell": 1}, "mean_difference": 0.035, "mean_absolute_difference_as_percent_of_the_mean_size": 5.8, "mean_absolute_difference_in_changes_between_members_as_percent_of_their_mean_size": 4.5}, "PBEsol against r²SCAN": {"on_each_member's_sign": {"agree": 4, "disagree": 0}, "on_each_pair's_order": {"agree": 5, "disagree": 0, "too_close_to_tell": 1}, "mean_difference": -0.0225, "mean_absolute_difference_as_percent_of_the_mean_size": 7.0, "mean_absolute_difference_in_changes_between_members_as_percent_of_their_mean_size": 9.2}}}]}